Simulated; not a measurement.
{"formula": "Li2FeIn(P2O7)2", "space_group": "P1", "property": "relaxed structure and formation energy", "method": {"name": "r²SCAN+U (U = 2.5 eV on Fe)", "program": "dft", "known_error": "On oxides and halides with a U in our tests, it missed measured formation enthalpies by 0.03 eV per atom and volumes by 1% on average. Its competing phases and elements may have used any of our builds. Put on one zero, their energies agreed within 0.13 meV per atom in nine of ten, but about one magnetic run in fifty ended in another state."}, "notes": ["A learned potential took the relaxation's first steps, and DFT finished it. No distortion of lower symmetry was looked for, except any that an order of spins or orbitals brings, so the crystal may be unstable against one.", "The hull is built from a list of measured and predicted phases of these elements, in the same method. Most of those were relaxed by a learned potential and then loosely by DFT, which in a few left the potential's cell as it was.", "The energies of the metals with a U, and of O₂, F₂ and Cl₂, each have a shift that is fitted to measured formation enthalpies.", "A label such as Li1 counts that element's sites, in the structure's order.", "Our list of phases has no other structure of this formula, so none was compared.", "The relaxed crystal is itself among the listed phases, one from the Materials Project.", "Its gap is called direct or indirect in the zone of the magnetic cell, which is twice as large as the crystal's primitive cell and folds its bands.", "In our tests on oxides, the gap in r²SCAN with a U missed measured ones by 0.5 eV on average, and was about as often too wide as too narrow.", "r²SCAN+U can choose the wrong magnetic order, or give one to a crystal that really has none."], "values": {"formation_energy_eV_per_atom": -2.425, "energy_above_hull_meV_per_atom": 0, "band_gap_eV": 3.09, "gap_is_direct": true, "least_direct_gap_eV": 3.09, "density_g_per_cm3": 3.3, "volume_Å3_per_atom": 12.17, "magnetic_order": "antiferromagnetic", "kind_of_order_is_decided_in_this_method": true, "net_moment_μB_per_formula_unit": 0.0, "dimensions_of_bonding": 3, "is_polar": true, "nearest_neighbours_Å": {"P–O": 1.51, "Li–O": 1.94, "Fe–O": 1.95, "In–O": 2.11}, "neighbours": {"Li1": "5 O (4 at 1.96 to 2.07 and 1 at 2.69 Å) [2 more O at 3.20 to 3.22 Å]", "Li2": "4 O at 1.94 to 2.04 Å [LiO₄, with angles of 84 to 170°]", "Fe": "6 O at 1.95 to 2.07 Å [FeO₆ octahedron, angles 80 to 100°]", "In": "6 O at 2.11 to 2.19 Å [InO₆ octahedron, angles 78 to 106°]", "P1, P2, P3 and P4": "4 O at 1.51 to 1.61 Å", "O1, O5, O11 and O13": "1 P at 1.52 Å, 1 Fe at 1.98 to 2.07 Å and 1 Li at 1.94 to 2.07 Å", "O2 and O8": "1 P at 1.51 to 1.52 Å and 1 Fe at 1.95 to 1.97 Å (P–O–Fe 132 to 139°)", "O3": "1 P at 1.51 Å and 1 In at 2.11 Å (P–O–In 135°)", "O4, O6, O9 and O14": "1 P at 1.52 Å, 1 Li at 1.96 to 2.04 Å and 1 In at 2.13 to 2.19 Å", "O7 and O10": "2 P at 1.60 to 1.61 Å (129 to 132° apart)", "O12": "1 P at 1.52 Å, 1 In at 2.11 Å (P–O–In 127°) and 1 Li at 2.69 Å"}, "shortest_distances_of_other_pairs_Å": {"Li–P": 2.88, "Li–Fe": 2.97, "Li–In": 3.06}, "lowest_mixture_of_other_formulas": [{"formula": "LiFeP2O7", "space_group": "P2_1", "share_of_atoms": 0.5, "formation_energy_eV_per_atom": -2.387, "structure_is_from": "the Materials Project"}, {"formula": "LiInP2O7", "space_group": "P2_1", "share_of_atoms": 0.5, "formation_energy_eV_per_atom": -2.463, "structure_is_from": "the Materials Project"}], "energy_above_that_mixture_meV_per_atom": 0}, "structure": {"cell": {"a": 4.874, "b": 7.03, "c": 8.287, "alpha": 90.28, "beta": 90.19, "gamma": 109.5}, "sites": [["Li", "1a", 0, 0, 0], ["Li", "1a", 0.3671, 0.336, 0.5079], ["Fe", "1a", 0.9698, 0.9428, 0.6437], ["In", "1a", 0.4057, 0.4104, 0.1442], ["P", "1a", 0.3891, 0.7561, 0.4381], ["P", "1a", 0.5877, 0.1963, 0.8224], ["P", "1a", 0.7828, 0.1421, 0.3272], ["P", "1a", 0.9809, 0.5967, 0.9214], ["O", "1a", 0.0476, 0.7952, 0.8321], ["O", "1a", 0.1188, 0.8077, 0.4735], ["O", "1a", 0.249, 0.5402, 0.9515], ["O", "1a", 0.3177, 0.5505, 0.3569], ["O", "1a", 0.3803, 0.1525, 0.6789], ["O", "1a", 0.428, 0.1731, 0.9827], ["O", "1a", 0.5762, 0.9119, 0.305], ["O", "1a", 0.5774, 0.7685, 0.5866], ["O", "1a", 0.5896, 0.2726, 0.3314], ["O", "1a", 0.7709, 0.4318, 0.8004], ["O", "1a", 0.801, 0.0808, 0.8207], ["O", "1a", 0.8197, 0.6061, 0.0767], ["O", "1a", 0.9489, 0.1577, 0.4855], ["O", "1a", 0.9804, 0.1786, 0.1806]], "relaxed_in": "r²SCAN+U (U = 2.5 eV on Fe)", "before_relaxation": {"source": "a calculated one from the Materials Project", "space_group": "P1", "cell": {"a": 4.867, "b": 7.011, "c": 8.27, "alpha": 90.3, "beta": 90.19, "gamma": 109.62}, "sites": [["Li", "1a", 0, 0, 0], ["Li", "1a", 0.3628, 0.3327, 0.5074], ["Fe", "1a", 0.969, 0.9416, 0.6446], ["In", "1a", 0.4058, 0.4095, 0.1449], ["P", "1a", 0.3875, 0.7542, 0.4392], ["P", "1a", 0.5873, 0.1953, 0.8227], ["P", "1a", 0.7813, 0.1404, 0.3278], ["P", "1a", 0.9816, 0.5968, 0.9221], ["O", "1a", 0.0484, 0.7949, 0.8322], ["O", "1a", 0.1179, 0.8059, 0.4753], ["O", "1a", 0.2491, 0.5401, 0.9521], ["O", "1a", 0.3155, 0.5483, 0.3583], ["O", "1a", 0.3804, 0.1518, 0.6791], ["O", "1a", 0.4269, 0.1715, 0.9829], ["O", "1a", 0.5737, 0.9101, 0.3062], ["O", "1a", 0.5773, 0.7676, 0.5873], ["O", "1a", 0.5885, 0.2708, 0.3322], ["O", "1a", 0.7708, 0.4311, 0.802], ["O", "1a", 0.8006, 0.0801, 0.8212], ["O", "1a", 0.8212, 0.6072, 0.0775], ["O", "1a", 0.9475, 0.1559, 0.4859], ["O", "1a", 0.9782, 0.1766, 0.181]]}}, "notes_on_the_results": {"notes": ["Through its 5 O, Li1 shares edges with 1 Fe, 1 In and 1 P, and corners with 1 In and 3 P. Through its 4 O, Li2 shares edges with 1 Fe and 1 In, and corners with 4 P. Through its 6 O, Fe shares edges with 2 Li, and corners with 6 P. Through its 6 O, In shares edges with 2 Li, and corners with 1 Li and 6 P. Through its 4 O, each P shares an edge with 0 to 1 Li, and corners with 0 to 3 Li, 1 to 2 Fe, 1 to 2 In and 1 P (P–O–P 129 to 132°).", "The formation energy is relative to bcc Li, Fe's fitted energy, tetragonal In, black P (measured enthalpies usually start from red P or else from white P, which lies higher) and O₂'s fitted energy.", "Occupations of the d shells' natural orbitals, out of 1 for each spin, with U = 2.5 eV on Fe: Fe, majority 1.00 × 2, 0.99 × 3 and minority 0.22, 0.21, 0.09 × 2, 0.07."]}, "run_times": {"relaxation_and_ground_state": ["The learned potential PET-OMat, first guess at the structure, which DFT may not use (22 atoms): 14 s on 4 vCPUs (AMD EPYC).", "r²SCAN+U single point, 15 runs (spin-polarised): from 9 s (22 atoms, 48 k-points) to 1.7 min (44 atoms, 80 k-points) on 16 vCPUs, summing to 6.7 min.", "r²SCAN+U single point (22 atoms, 48 k-points, light settings): 25 s on 4 vCPUs (AMD EPYC).", "r²SCAN+U relaxation (22 atoms, 48 k-points, spin-polarised, 7 steps): 24 s on 16 vCPUs (AMD EPYC).", "r²SCAN+U single point with band energies, 2 runs (44 atoms, 80 k-points, spin-polarised): 2.6 min (bands at 53 k-points) and 5.4 min (bands at 86 k-points) on 16 vCPUs (Intel Xeon).", "Together these used 4.1 vCPU-hours."]}}